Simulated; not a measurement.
{"formula": "Cs5OsO6", "space_group": "C2/m", "property": "Bader charges", "method": {"name": "r²SCAN, with Bader's analysis of the density", "program": "our DFT code", "known_error": "In our tests on over 100 crystals, our DFT code's and VASP's mean charges of an element differed by 0.01 e in the median, and by about 0.3 e at most, in perchlorates, where our DFT code's match a calculation with all the electrons."}, "notes": ["A Bader charge is not an oxidation state: in a salt it's usually smaller, and in an alloy it also counts how the atoms share the space.", "Our own script averages the atoms' charges, and gives any maximum of the density on a bond between two like atoms of a non-metal or metalloid to those atoms.", "The values leave out spin–orbit coupling.", "The remaining notes are on the crystal's structure and ground state.", "The ground state's two gaps alone don't show whether spin–orbit coupling has inverted the bands.", "The magnetic orders were compared without spin–orbit coupling, which is strong on Os, and can change which is lowest.", "r²SCAN can choose the wrong magnetic order, or give one to a crystal that really has none."], "caution": "The crystal's structure or ground state is in some doubt; see the notes after the results.", "structure": {"cell": {"a": 6.956, "b": 12.065, "c": 6.699, "beta": 110.47}, "sites": [["Cs", "2a", 0, 0, 0], ["Cs", "4g", 0, 0.3374, 0], ["Cs", "4h", 0, 0.1676, 0.5], ["Os", "2d", 0, 0.5, 0.5], ["O", "4i", 0.3351, 0, 0.6805], ["O", "8j", 0.1701, 0.3885, 0.6734]], "relaxed_in": "r²SCAN", "starting_structure": "a calculated one, made by putting other elements into a structure from the Materials Project or the Crystallography Open Database and relaxing it with the learned potential PET-OMat"}, "values": {"mean_charges_e": {"Cs": 0.83, "Os": 2.71, "O": -1.15}, "mean_basin_volumes_Å3": {"Cs": 32.8, "Os": 9.8, "O": 15.0}}, "ground_state": {"method": "r²SCAN", "program": "our DFT code", "energy_above_hull_meV_per_atom": 2, "magnetic_order": "antiferromagnetic"}, "notes_on_the_results": {"notes": ["The remaining notes are on the crystal's structure and ground state.", "Without a U, the gap in r²SCAN of a compound with moments on an open d shell can be several times too narrow."]}, "run_times": {"this_property": ["Our DFT code, r²SCAN single point with Bader charges (24 atoms, 168 k-points, spin-polarised): 2.4 min on 16 vCPUs (Intel Xeon)."]}}